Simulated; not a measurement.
{"formula": "V6O13", "space_group": "C2/m", "property": "surface energy and work function", "of": {"face": "(1 0 0)", "termination": "half a plane of O, with O at 0.73 Å and V at 1.02 Å beneath it as cut"}, "method": {"name": "r²SCAN on a slab", "program": "dft", "known_error": "In our r²SCAN tests on four faces of Fe and Ni, work functions were 0.25 to 1.0 eV too low, and Fe's mean surface energy matched measurement; other magnets' are untested."}, "notes": ["The slab was started in the crystal's magnetic order, and no other was tried at the face.", "The surface stress is rough: in our test on one face of a metal, it went from 0.8 to 1.9 N/m with the mesh and the thickness.", "The moments are sizes, for each element's outermost atoms, however deep those lie. Each is within a sphere whose radius is about 0.4 of its atom's shortest bond, so a change in that bond at the face changes the value by that alone.", "The cut leaves half of one plane on each side, and a face that ends in a whole plane can have very different values.", "The cut breaks 8.1 V–O (1.75 to 1.76 Å) bonds per nm², for the two new faces together.", "The slab's atoms weren't shaken in DFT, so any distortion that orders the orbitals at the face may have been missed. In our tests with a U on six faces whose ions have a choice of orbitals, shaking lowered two surface energies, by 12 and 23%.", "The slab is bare and stoichiometric. A learned potential (PET-OMat) chose its cut and starting positions, from which r²SCAN relaxed it. A reconstruction may have been missed, and no other thickness was tried.", "The remaining notes are on the crystal's structure and ground state.", "Without a U, r²SCAN can turn an insulating oxide or halide with moments into a metal.", "r²SCAN can give a metal moments that are too large, or that the real one lacks, and can choose the wrong order."], "caution": "Some of these results are doubtful; see the notes after them.", "values": {"surface_energy_J_per_m2": 0.86, "work_function_eV": 5.57, "tensile_surface_stress_averaged_over_directions_N_per_m": -0.2, "outer_atoms_move_out_from_slab_middle_A": {"O": 0.25}, "moment_within_spheres_of_topmost_atoms_μB": {"V": 0.71}, "their_moment_within_spheres_in_the_crystal_μB": {"V": 0.35}}, "structure": {"cell": {"a": 11.865, "b": 3.656, "c": 10.13, "beta": 100.76}, "sites": [["V", "4i", 0.0878, 0, 0.6381], ["V", "4i", 0.1471, 0, -0.0005], ["V", "4i", 0.2103, 0, 0.3628], ["O", "2a", 0, 0, 0], ["O", "4i", 0.0628, 0, 0.4075], ["O", "4i", 0.1135, 0, 0.8038], ["O", "4i", 0.1766, 0, 0.1982], ["O", "4i", 0.2513, 0, 0.5937], ["O", "4i", 0.32, 0, 0.9991], ["O", "4i", 0.3793, 0, 0.3856]], "relaxed_in": "r²SCAN", "starting_structure": "a measured one from the Crystallography Open Database", "slab": {"atoms": 76, "thickness_A": 11.7, "surface_cell": {"a": 3.66, "b": 20.26, "gamma": 90.0}}}, "ground_state": {"method": "r²SCAN", "program": "dft", "energy_above_hull_meV_per_atom": 0, "magnetic_order": "ferromagnetic", "kind_of_order_is_decided_in_this_method": false}, "notes_on_the_results": {"notes": ["Relaxing forms new V–O bonds of 1.68 Å in place of severed ones.", "In r²SCAN+U (U = 1 eV on V) the crystal is a metal. Here it's relaxed and cut without the U, which our slabs keep only for closed shells, or for magnets with a clear gap. The slab's d or f electrons may still have settled in other orbitals than the crystal's, which isn't checked directly.", "Another cut of this face gives 0.98 J/m², as the mean of its two sides.", "The remaining notes are on the crystal's structure and ground state.", "The magnetic order is undecided, since the lowest states are too close to rank with confidence."]}, "run_times": {"this_property": ["The learned potential PET-OMat, first guess at the structure, which DFT may not use (19 atoms): 9 s on 4 vCPUs (AMD EPYC).", "The learned potential PET-OMat, screening and relaxations of candidate slabs, 4 runs: from 2.8 min (at most 96 atoms, 1 face) to 5.0 min (at most 96 atoms, 12 faces) on 16 vCPUs (AMD EPYC), summing to 16 min.", "r²SCAN relaxation in a fixed cell, 5 runs (spin-polarised, cell with vacuum): from 11 min (38 atoms, 60 k-points, 7 steps) to 1.7 h (76 atoms, 20 k-points, 26 steps) on 16 vCPUs (AMD EPYC), summing to 3.6 h.", "r²SCAN single point, 8 runs (spin-polarised): from 2.8 min (19 atoms, 900 k-points) to 10 min (76 atoms, 45 k-points, cell with vacuum) on 16 vCPUs (AMD EPYC), summing to 42 min.", "r²SCAN single point, 2 runs (38 atoms, 540 k-points, spin-polarised): 4.7 to 9.3 min each on 32 vCPUs.", "Together these used 80 vCPU-hours.", "These runs were for 5 cuts of its faces together."]}}